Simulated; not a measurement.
{"formula": "Pa2O5", "space_group": "C2/c", "property": "spin–orbit splittings at the band edges", "method": {"name": "r²SCAN with spin–orbit coupling", "program": "dft", "known_error": "In our tests on 11 semiconductors with no atom heavier than tellurium, r²SCAN's split-off energies were typically 5% under the measured ones (in Carrier and Wei, arXiv:cond-mat/0403409), while its gaps are usually too narrow, and its spin splittings have had only one test against measurement (Sakano et al., arXiv:1205.3005)."}, "notes": ["The bands, and so the gap, were made self-consistent with spin–orbit coupling, with no atom moved.", "The crystal has an inversion, which with time reversal keeps every level twofold, so no band's spins are split.", "Coordinates of k are in the reciprocal axes of the conventional cell.", "The remaining notes are on the crystal's structure and ground state.", "Few compounds of Pa have been made, so a missing competing phase is likelier than usual.", "Where empty 5f levels set the gap, that in r²SCAN can be far narrower than a hybrid functional's, and we haven't tested it against measurement.", "With spin–orbit coupling a gap in r²SCAN is usually too narrow, so it needn't be nearer the real one than the gap without."], "caution": "The crystal's structure or ground state is in some doubt; see the notes after the results.", "structure": {"cell": {"a": 9.297, "b": 6.839, "c": 8.038, "beta": 115.24}, "sites": [["Pa", "4a", 0, 0, 0], ["Pa", "4e", 0, 0.4665, 0.25], ["O", "4e", 0, 0.1184, 0.25], ["O", "8f", 0.0085, 0.3069, 0.9591], ["O", "8f", 0.2392, 0.4735, 0.3643]], "relaxed_in": "r²SCAN", "starting_structure": "a guess, made by putting other elements into another crystal's structure, and relaxing or resizing it with learned potentials"}, "values": {"r²SCAN_gap_without_the_coupling_eV": 3.14, "r²SCAN_gap_with_the_coupling_eV": 2.7, "valence_top_at": "Γ", "conduction_bottom_at": "zone-boundary point k = (0.5, 0.5, 0)", "valence_spin_splitting_meV": 0, "valence_spin_splitting_coefficient_α_eV_Å": 0, "conduction_spin_splitting_meV": 0, "conduction_spin_splitting_coefficient_α_eV_Å": 0}, "ground_state": {"method": "r²SCAN", "program": "dft", "energy_above_hull_meV_per_atom": 46, "magnetic_order": "none"}, "notes_on_the_results": {"notes": ["Without the coupling, the conduction edge at the zone-boundary point k = (0.5, 0.5, 0) has three levels within 86 meV. With it, the second pair of levels there lies 198 meV higher than the first, and the third 285 meV higher. The closest fit to one threefold level has a split-off energy of 233 meV. That doesn't count as a value, since they may be unrelated f levels of Pa.", "Without the coupling, the valence edge isn't a threefold level that lies clear of the other bands, so it gets no split-off energy.", "The remaining notes are on the crystal's structure and ground state.", "The crystal lies 46 meV per atom above another structure of this formula, one from our own calculations in space group R-3m."]}, "run_times": {"this_property": ["r²SCAN+SOC single point with band energies (14 atoms, 45 k-points, with a search for the band edges over many further k-points): 17 s on 16 vCPUs (AMD EPYC)."]}}